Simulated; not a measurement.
{"material": "Cu₃Au(111) on Co-ended CoSi(111) (FeSi structure)", "family": "metal films on silicides and a germanide", "design": {"metal": "Cu3Au(111)", "substrate": "CoSi(111):Co"}, "interface": "Cu₃Au(111) on Co-ended CoSi(111) (FeSi structure)", "metal_structure": "L1₂", "model": "A clean film on a clean face, at 0 K. It is strained to a common cell with at least six of its atoms to a layer, and never to a smaller one or a multiple of that, even where the two lattices match, so it usually meets the face at many different sites. The work of adhesion is the work to part them, or twice the metal's surface energy if that is less. The contact angle follows from it by the Young–Dupré equation.", "method": "r²SCAN+rVV10 with PAW at 450 eV, in the DFT code. The learned potential PET-MAD searched for the face's reconstruction and the film's placing, and DFT relaxed the lowest that it found, with the ceramic's lower half held and the film's outer layers rigid. There is no dipole correction. Each material's crystal and surface energy, and an insulator's band edges, were calculated once beforehand, and aren't among this design's timed runs.", "check_against_measurements": {"summary": "No measurement of wetting was found for these crystals, so the values are unchecked. On insulating oxides and halides, the same method's changes were 0.73 J/m² off, against 0.84 for predicting none.", "properties": {}}, "warnings": ["This face's ending names its highest atoms, or an ionic crystal's highest cation, which needn't make up its whole outer plane.", "The film is perfectly ordered, and none of its elements is let gather at a face. Its contact angle is only formal."], "work_of_adhesion_J_per_m2": 2.69, "work_to_part_J_per_m2": 2.69, "work_to_part_before_sides_relax_J_per_m2": 3.26, "work_to_part_by_PET_MAD_J_per_m2": 2.22, "contact_angle_degrees": 49, "metal_surface_energy_J_per_m2": 1.63, "ceramic_surface_energy_mean_of_both_faces_J_per_m2": 2.83, "first_layer_above_highest_ceramic_atom_angstrom": 1.53, "first_layer_to_nearest_ceramic_atom": {"Au–Co": {"least_angstrom": 2.58, "mean_angstrom": 2.64}, "Au–Si": {"least_angstrom": 2.42, "mean_angstrom": 2.56}, "Cu–Co": {"least_angstrom": 2.33, "mean_angstrom": 2.63}, "Cu–Si": {"least_angstrom": 2.37, "mean_angstrom": 2.5}}, "in_the_top_angstrom_of_a_cell_of_the_bare_face": "1 Co and 3 Si", "area_angstrom2": 99.5, "film_principal_strains": [0.0198, 0.0198], "angle_as_laid_between_film_shortest_in_plane_bond_and_face_shortest_repeat_degrees": 30.0, "k_mesh": [3, 3, 1], "crystals": ["CoSi is indexed in P213, with a = 4.376 Å, as DFT relaxed it. It started from the Crystallography Open Database's entry 1010036, which PET-MAD relaxed first.", "Cu₃Au is indexed in Pm-3m, with a = 3.716 Å, as DFT relaxed it. It started from the Crystallography Open Database's entry 9013496, which PET-MAD relaxed first."], "structure_relaxed_by_PET_MAD": {"cell_angstrom": [[-9.282, -5.359, 0.0], [0.0, -10.718, 0.0], [0.0, 0.0, 28.7]], "elements": ["Co", "Co", "Co", "Si", "Si", "Si", "Si", "Si", "Si", "Si", "Si", "Si", "Co", "Co", "Co", "Co", "Co", "Co", "Co", "Co", "Co", "Si", "Si", "Si", "Co", "Co", "Co", "Si", "Si", "Si", "Si", "Si", "Si", "Si", "Si", "Si", "Co", "Co", "Co", "Co", "Co", "Co", "Co", "Co", "Co", "Si", "Si", "Si", "Co", "Co", "Co", "Si", "Si", "Si", "Si", "Si", "Si", "Si", "Si", "Si", "Co", "Co", "Co", "Co", "Co", "Co", "Co", "Co", "Co", "Si", "Si", "Si", "Co", "Co", "Co", "Si", "Si", "Si", "Si", "Si", "Si", "Si", "Si", "Si", "Co", "Co", "Co", "Co", "Co", "Co", "Co", "Co", "Co", "Si", "Si", "Si", "Cu", "Cu", "Cu", "Cu", "Cu", "Cu", "Cu", "Cu", "Cu", "Cu", "Cu", "Cu", "Au", "Au", "Au", "Au", "Cu", "Cu", "Cu", "Cu", "Cu", "Cu", "Cu", "Cu", "Cu", "Cu", "Cu", "Cu", "Au", "Au", "Au", "Au", "Cu", "Cu", "Cu", "Cu", "Cu", "Cu", "Cu", "Cu", "Cu", "Cu", "Cu", "Cu", "Au", "Au", "Au", "Au", "Cu", "Cu", "Cu", "Cu", "Cu", "Cu", "Cu", "Cu", "Cu", "Cu", "Cu", "Cu", "Au", "Au", "Au", "Au"], "positions_angstrom": [[-0.06, -3.604, 15.177], [-6.127, -14.333, 15.177], [-3.083, -8.863, 15.177], [-2.499, -10.958, 14.743], [-8.615, -11.003, 14.558], [-5.561, -5.682, 14.58], [-2.133, -3.062, 14.58], [-8.23, -13.791, 14.735], [-5.214, -8.472, 14.561], [-4.724, -12.685, 14.562], [-1.578, -7.34, 14.582], [-7.82, -7.413, 14.74], [-0.705, -1.381, 13.918], [-6.85, -12.146, 13.794], [-3.756, -6.759, 13.83], [-7.087, -9.43, 13.798], [-3.97, -4.086, 13.832], [-0.837, -9.418, 13.92], [-1.547, -5.238, 13.832], [-7.731, -5.285, 13.92], [-4.616, -10.584, 13.801], [-0.011, -3.566, 12.999], [-6.186, -14.308, 12.999], [-3.077, -8.925, 13.0], [-3.09, -12.498, 12.791], [0.008, -7.154, 12.792], [-6.195, -7.15, 12.793], [-2.514, -3.909, 12.093], [-8.692, -14.643, 12.147], [-5.604, -9.267, 12.075], [-5.218, -11.948, 12.075], [-2.124, -6.586, 12.093], [-8.331, -6.587, 12.148], [-1.536, -10.928, 12.148], [-7.735, -10.943, 12.073], [-4.638, -5.586, 12.093], [-0.652, -4.986, 11.3], [-6.849, -4.995, 11.325], [-3.733, -10.345, 11.307], [-0.898, -2.289, 11.324], [-7.09, -13.03, 11.304], [-3.99, -7.66, 11.3], [-7.736, -8.782, 11.306], [-4.636, -3.434, 11.3], [-1.53, -8.797, 11.324], [-3.086, -1.784, 10.486], [-0.0, -7.151, 10.486], [-6.191, -7.14, 10.486], [-6.188, -10.718, 10.261], [-3.094, -5.359, 10.261], [0.0, 0.0, 10.261], [-8.698, -7.464, 9.543], [-5.604, -12.823, 9.543], [-2.51, -7.464, 9.543], [-8.303, -10.171, 9.544], [-5.209, -4.812, 9.544], [-2.115, -10.171, 9.544], [-1.563, -3.802, 9.543], [-7.751, -14.52, 9.543], [-4.657, -9.161, 9.543], [-3.764, -3.172, 8.772], [-0.67, -8.531, 8.772], [-6.858, -8.531, 8.772], [-3.959, -11.231, 8.772], [-0.865, -5.872, 8.772], [-7.053, -5.872, 8.772], [-1.558, -1.675, 8.772], [-7.746, -12.393, 8.772], [-4.652, -7.034, 8.772], [-6.188, -10.718, 8.02], [-3.094, -5.359, 8.02], [-9.282, -5.359, 8.02], [-9.282, -8.932, 7.8], [-6.188, -3.573, 7.8], [-3.094, -8.932, 7.8], [-2.543, -11.051, 6.868], [-8.731, -11.051, 6.868], [-5.637, -5.692, 6.868], [-2.11, -2.99, 6.869], [-8.298, -13.708, 6.869], [-5.204, -8.349, 6.869], [-4.628, -12.755, 6.868], [-1.534, -7.396, 6.868], [-7.722, -7.396, 6.868], [-0.607, -1.396, 6.369], [-6.795, -12.114, 6.369], [-3.701, -6.755, 6.369], [-7.093, -9.494, 6.369], [-3.999, -4.135, 6.369], [-0.905, -9.494, 6.369], [-1.581, -5.187, 6.368], [-7.769, -5.187, 6.368], [-4.675, -10.546, 6.368], [-9.282, -8.932, 5.5], [-6.188, -3.573, 5.5], [-3.093, -8.932, 5.5], [-9.825, -13.581, 16.544], [-8.628, -18.579, 17.134], [-13.977, -16.031, 16.359], [-13.81, -21.287, 16.675], [-7.442, -14.274, 17.134], [-6.964, -20.174, 16.355], [-11.158, -17.814, 16.547], [-11.78, -22.763, 16.685], [-6.889, -12.036, 16.353], [-6.831, -16.867, 16.554], [-11.753, -15.404, 17.125], [-11.516, -20.273, 16.678], [-9.268, -16.083, 16.423], [-9.281, -21.634, 16.904], [-13.74, -18.67, 16.902], [-14.078, -24.016, 16.904], [-10.688, -16.183, 19.036], [-10.852, -21.502, 18.93], [-6.046, -13.345, 18.977], [-6.371, -18.73, 18.865], [-8.478, -17.262, 19.039], [-8.431, -12.253, 18.859], [-13.073, -20.103, 18.93], [-13.255, -14.665, 18.976], [-8.649, -14.811, 19.043], [-8.51, -20.248, 18.98], [-13.01, -17.272, 18.862], [-13.176, -22.728, 18.933], [-10.752, -18.82, 18.886], [-10.9, -13.436, 18.884], [-6.163, -15.997, 18.886], [-6.177, -10.726, 18.721], [-7.725, -16.084, 21.055], [-7.725, -21.443, 21.055], [-12.366, -18.763, 21.055], [-12.366, -24.122, 21.055], [-10.046, -14.744, 21.055], [-10.046, -20.103, 21.055], [-14.687, -17.423, 21.055], [-14.687, -22.782, 21.055], [-10.046, -17.423, 21.055], [-10.046, -22.782, 21.055], [-14.687, -20.103, 21.055], [-14.687, -25.462, 21.055], [-7.725, -13.404, 21.055], [-7.725, -18.763, 21.055], [-12.366, -16.084, 21.055], [-12.366, -21.443, 21.055], [-9.272, -13.404, 23.2], [-9.272, -18.763, 23.2], [-13.913, -16.084, 23.2], [-13.913, -21.443, 23.2], [-6.952, -14.744, 23.2], [-6.952, -20.103, 23.2], [-11.593, -17.423, 23.2], [-11.593, -22.782, 23.2], [-6.952, -12.064, 23.2], [-6.952, -17.423, 23.2], [-11.593, -14.744, 23.2], [-11.593, -20.103, 23.2], [-9.272, -16.084, 23.2], [-9.272, -21.443, 23.2], [-13.913, -18.763, 23.2], [-13.913, -24.122, 23.2]]}, "structure_relaxed_by_DFT": {"cell_angstrom": [[-9.282, -5.359, 0.0], [0.0, -10.718, 0.0], [0.0, 0.0, 28.7]], "elements": ["Co", "Co", "Co", "Si", "Si", "Si", "Si", "Si", "Si", "Si", "Si", "Si", "Co", "Co", "Co", "Co", "Co", "Co", "Co", "Co", "Co", "Si", "Si", "Si", "Co", "Co", "Co", "Si", "Si", "Si", "Si", "Si", "Si", "Si", "Si", "Si", "Co", "Co", "Co", "Co", "Co", "Co", "Co", "Co", "Co", "Si", "Si", "Si", "Co", "Co", "Co", "Si", "Si", "Si", "Si", "Si", "Si", "Si", "Si", "Si", "Co", "Co", "Co", "Co", "Co", "Co", "Co", "Co", "Co", "Si", "Si", "Si", "Co", "Co", "Co", "Si", "Si", "Si", "Si", "Si", "Si", "Si", "Si", "Si", "Co", "Co", "Co", "Co", "Co", "Co", "Co", "Co", "Co", "Si", "Si", "Si", "Cu", "Cu", "Cu", "Cu", "Cu", "Cu", "Cu", "Cu", "Cu", "Cu", "Cu", "Cu", "Au", "Au", "Au", "Au", "Cu", "Cu", "Cu", "Cu", "Cu", "Cu", "Cu", "Cu", "Cu", "Cu", "Cu", "Cu", "Au", "Au", "Au", "Au", "Cu", "Cu", "Cu", "Cu", "Cu", "Cu", "Cu", "Cu", "Cu", "Cu", "Cu", "Cu", "Au", "Au", "Au", "Au", "Cu", "Cu", "Cu", "Cu", "Cu", "Cu", "Cu", "Cu", "Cu", "Cu", "Cu", "Cu", "Au", "Au", "Au", "Au"], "positions_angstrom": [[-0.074, -3.623, 15.144], [-6.107, -14.333, 15.143], [-3.096, -8.844, 15.143], [-2.515, -10.942, 14.734], [-8.611, -11.01, 14.544], [-5.588, -5.686, 14.559], [-2.127, -3.038, 14.561], [-8.215, -13.788, 14.733], [-5.227, -8.473, 14.545], [-4.722, -12.673, 14.545], [-1.563, -7.357, 14.56], [-7.831, -7.427, 14.735], [-0.7, -1.37, 13.927], [-6.844, -12.164, 13.791], [-3.753, -6.734, 13.842], [-7.11, -9.426, 13.791], [-3.953, -4.101, 13.84], [-0.834, -9.427, 13.926], [-1.572, -5.244, 13.84], [-7.745, -5.282, 13.924], [-4.606, -10.565, 13.791], [-0.016, -3.569, 12.976], [-6.182, -14.308, 12.976], [-3.081, -8.92, 12.976], [-3.087, -12.495, 12.793], [0.007, -7.156, 12.792], [-6.199, -7.146, 12.792], [-2.519, -3.913, 12.078], [-8.697, -14.644, 12.131], [-5.612, -9.267, 12.064], [-5.218, -11.942, 12.064], [-2.128, -6.58, 12.078], [-8.332, -6.582, 12.131], [-1.532, -10.929, 12.132], [-7.732, -10.945, 12.064], [-4.632, -5.585, 12.078], [-0.648, -4.994, 11.292], [-6.841, -4.997, 11.317], [-3.733, -10.351, 11.3], [-0.906, -2.294, 11.318], [-7.097, -13.028, 11.3], [-4.0, -7.66, 11.292], [-7.733, -8.776, 11.3], [-4.632, -3.424, 11.292], [-1.533, -8.786, 11.317], [-3.088, -1.785, 10.492], [-0.001, -7.152, 10.492], [-6.192, -7.141, 10.492], [-6.188, -10.718, 10.261], [-3.094, -5.359, 10.261], [0.0, 0.0, 10.261], [-8.698, -7.464, 9.543], [-5.604, -12.823, 9.543], [-2.51, -7.464, 9.543], [-8.303, -10.171, 9.544], [-5.209, -4.812, 9.544], [-2.115, -10.171, 9.544], [-1.563, -3.802, 9.543], [-7.751, -14.52, 9.543], [-4.657, -9.161, 9.543], [-3.764, -3.172, 8.772], [-0.67, -8.531, 8.772], [-6.858, -8.531, 8.772], [-3.959, -11.231, 8.772], [-0.865, -5.872, 8.772], [-7.053, -5.872, 8.772], [-1.558, -1.675, 8.772], [-7.746, -12.393, 8.772], [-4.652, -7.034, 8.772], [-6.188, -10.718, 8.02], [-3.094, -5.359, 8.02], [-9.282, -5.359, 8.02], [-9.282, -8.932, 7.8], [-6.188, -3.573, 7.8], [-3.094, -8.932, 7.8], [-2.543, -11.051, 6.868], [-8.731, -11.051, 6.868], [-5.637, -5.692, 6.868], [-2.11, -2.99, 6.869], [-8.298, -13.708, 6.869], [-5.204, -8.349, 6.869], [-4.628, -12.755, 6.868], [-1.534, -7.396, 6.868], [-7.722, -7.396, 6.868], [-0.607, -1.396, 6.369], [-6.795, -12.114, 6.369], [-3.701, -6.755, 6.369], [-7.093, -9.494, 6.369], [-3.999, -4.135, 6.369], [-0.905, -9.494, 6.369], [-1.581, -5.187, 6.368], [-7.769, -5.187, 6.368], [-4.675, -10.546, 6.368], [-9.282, -8.932, 5.5], [-6.188, -3.573, 5.5], [-3.093, -8.932, 5.5], [-9.756, -13.543, 16.558], [-8.717, -18.576, 17.088], [-13.945, -16.037, 16.35], [-13.817, -21.292, 16.626], [-7.393, -14.348, 17.09], [-6.977, -20.15, 16.348], [-11.233, -17.761, 16.559], [-11.776, -22.766, 16.633], [-6.899, -12.054, 16.349], [-6.841, -16.936, 16.561], [-11.711, -15.309, 17.089], [-11.517, -20.261, 16.631], [-9.274, -16.08, 16.29], [-9.286, -21.626, 16.867], [-13.75, -18.68, 16.866], [-14.073, -24.017, 16.868], [-10.681, -16.196, 18.955], [-10.855, -21.502, 18.875], [-6.052, -13.328, 18.916], [-6.373, -18.708, 18.809], [-8.474, -17.246, 18.957], [-8.449, -12.26, 18.806], [-13.072, -20.104, 18.873], [-13.269, -14.672, 18.915], [-8.669, -14.81, 18.956], [-8.498, -20.247, 18.915], [-12.998, -17.283, 18.807], [-13.177, -22.722, 18.875], [-10.739, -18.835, 18.825], [-10.924, -13.439, 18.826], [-6.16, -15.975, 18.825], [-6.18, -10.724, 18.646], [-7.726, -16.084, 20.965], [-7.726, -21.443, 20.965], [-12.367, -18.763, 20.965], [-12.367, -24.122, 20.965], [-10.047, -14.744, 20.965], [-10.047, -20.103, 20.965], [-14.688, -17.423, 20.965], [-14.688, -22.782, 20.965], [-10.047, -17.423, 20.965], [-10.047, -22.782, 20.965], [-14.688, -20.103, 20.965], [-14.688, -25.462, 20.965], [-7.726, -13.404, 20.965], [-7.726, -18.763, 20.965], [-12.367, -16.084, 20.965], [-12.367, -21.443, 20.965], [-9.273, -13.404, 23.11], [-9.273, -18.763, 23.11], [-13.914, -16.084, 23.11], [-13.914, -21.443, 23.11], [-6.953, -14.744, 23.11], [-6.953, -20.103, 23.11], [-11.594, -17.423, 23.11], [-11.594, -22.782, 23.11], [-6.953, -12.064, 23.11], [-6.953, -17.423, 23.11], [-11.594, -14.744, 23.11], [-11.594, -20.103, 23.11], [-9.273, -16.084, 23.11], [-9.273, -21.443, 23.11], [-13.914, -18.763, 23.11], [-13.914, -24.122, 23.11]]}, "run_times": ["search of a film's placings with PET-MAD (160 atoms): 102 s on 16 vCPUs (AMD EPYC).", "r²SCAN+rVV10 relaxation of a slab, 5 runs (64 to 160 atoms): 82 to 1,307 s each on 16 vCPUs (AMD EPYC, Intel Xeon)."]}